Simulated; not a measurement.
{"formula": "BiMnSe2Br", "space_group": "C2/m", "property": "effective masses", "method": {"name": "r²SCAN+rVV10 without spin–orbit coupling or phonons, as the bare bands' conductivity masses, averaged over each edge's carriers at 300 K", "program": "The DFT code and BoltzTraP2 26.3.1", "known_error": "We have no test on magnets, whose masses depend strongly on the functional."}, "notes": ["A carrier's mass is the harmonic mean over directions.", "The distance to the next band is the least at one k-point, among the states within 0.1 eV of the edge.", "The masses are averaged over magnetic domains.", "Spin–orbit coupling on its heavy atoms can change the masses markedly.", "The moments are held in their order, which a real crystal may have lost at 300 K. Another order, even of nearly the same energy, can halve or double a heavy mass.", "The remaining notes are on the crystal's structure and ground state.", "Without spin–orbit coupling, the gap in r²SCAN+rVV10 of a compound of Pb, Bi or Po can be far wider than the real one, as it is in PbTe and Bi₂Te₃.", "With spin–orbit coupling a gap in r²SCAN+rVV10 is usually too narrow, so it needn't be nearer the real one than the gap without.", "r²SCAN+rVV10 can choose the wrong magnetic order, or give one to a crystal that really has none."], "caution": "The crystal's structure or ground state is in some doubt; see the notes after the results.", "structure": {"cell": {"a": 12.978, "b": 4.021, "c": 9.817, "beta": 89.69}, "sites": [["Bi", "4i", 0.2816, 0, 0.2007], ["Mn", "2a", 0, 0, 0], ["Mn", "2c", 0, 0, 0.5], ["Se", "4i", 0.0715, 0, 0.7511], ["Se", "4i", 0.3641, 0, 0.944], ["Br", "4i", 0.3674, 0, 0.5654]], "relaxed_in": "r²SCAN+rVV10", "starting_structure": "a calculated one, made by putting other elements into a structure from the Materials Project or the Crystallography Open Database and relaxing it with the learned potential PET-OMat"}, "values": {"electron_mass_mₑ": 0.39, "electron_masses_by_direction_mₑ": {"along b": 0.2, "at 14° from the normal to the ab plane": 0.58, "at 14° from a": 1.2}, "electron_density_of_states_mass_mₑ": 0.49, "effective_density_of_conduction_states_at_300_K_per_cm3": 8.6e+18, "distance_to_the_next_conduction_band_of_its_spin_eV": 0.38, "hole_mass_mₑ": 0.74, "hole_masses_by_direction_mₑ": {"along a": 0.48, "along b": 0.57, "along c": 4.4}, "hole_density_of_states_mass_mₑ": 1.7, "effective_density_of_valence_states_at_300_K_per_cm3": 5.6e+19, "distance_to_the_next_valence_band_of_its_spin_eV": 0.15}, "ground_state": {"method": "r²SCAN+rVV10", "program": "dft", "energy_above_hull_meV_per_atom": 0, "magnetic_order": "antiferromagnetic"}, "notes_on_the_results": {"notes": ["The magnetic cell is twice as large as the crystal's primitive cell. That folds the bands, so the next band can be the same one, brought from another wavevector.", "The remaining notes are on the crystal's structure and ground state.", "The ground state's band edges weren't searched for again with spin–orbit coupling, so its gap with that may be too wide."]}, "run_times": {"this_property": ["r²SCAN+rVV10 single point with band energies, 5 runs (20 atoms, 80 k-points, spin-polarised): from 58 s (bands at 61 k-points) to 2.7 min (bands at 320 k-points) on 16 vCPUs, summing to 9.6 min.", "BoltzTraP2, band interpolation and Boltzmann transport (20 atoms, 12 bands, 573 irreducible k-points): 9 s on 4 vCPUs (AMD EPYC).", "Together these used 2.6 vCPU-hours."]}}